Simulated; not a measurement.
{"material": "amorphous Si₀.₉Ca₀.₁O₁.₉ on Si", "family": "amorphous insulators on silicon, germanium and other cubic channels", "design": {"channel": "Si", "host": "Si", "guest": "Ca", "share": 0.1, "nitrogen": 0}, "what": "one cell of amorphous Si₀.₉Ca₀.₁O₁.₉", "formula": "Ca4O76Si36", "method": "Quenched from the melt with the learned potential PET-MAD, which also gave the vibrations, and relaxed with its cell in r²SCAN (our DFT code). The gap with vibrations is from one snapshot, so its difference from the gap at rest is noisy. A gap is at Γ. It passes over one filled level for every 20 anions, and up to as many empty ones that are spread over fewer than ten atoms. The optical permittivity is from r²SCAN in VASP.", "check_against_measurements": {"summary": "This method failed its check, against internal photoemission from one group on 12 channels and photoemission from seven groups on silicon. Between channels, a change in the insulator's conduction edge over the channel's valence edge was 0.68 eV off (root mean square), where 0.5 was allowed and predicting no change gives 0.70. A change of insulator was 0.69 eV off for electrons, against 0.64, and 0.87 for holes, against 0.92. Without silica, both were about twice as far off as predicting no change. Against internal photoemission, the conduction edges of insulators other than silica lay 0.5 eV too low on silicon, on average, and 0.5 eV too high on germanium. Barriers for holes were 0.7 eV too high on average, and Al₂O₃'s and HfO₂'s on silicon 0.9 to 2.3 eV too high. Nine of the alloy channels weren't compared, SiGe among them. The channel's gap, which the barrier for electrons subtracts, is unchecked, as are the density, the permittivity and the bonds.", "properties": {}}, "caveats": ["By our own rule, a cell is partly crystallised if its cations' strongest Bragg peak is over half a perfect crystal's. Glassy ones have 0.15 to 0.4 of it, and some lie between.", "The hybrid's gaps of these glasses can miss those of real films by about 2 eV either way. Silica's is 9.9 eV against a measured 8.9 (Afanas'ev and Stesmans, 2000)."], "quench_ps": 13.8, "partly_crystallised": false, "density_g_cm3": 2.283, "optical_permittivity_zz": 2.205, "gap_ev": {"r2scan": 5.141, "hse06": 6.19, "dielectric_dependent_pbe0": 8.96, "dielectric_dependent_pbe0_with_vibrations": 8.905}, "cations": {"Ca": {"anions_around": 5.0, "median_bond_angstrom": 2.463}, "Si": {"anions_around": 4.0, "median_bond_angstrom": 1.621}}, "largest_force_left_ev_angstrom": 0.034, "structure_from_learned_potential": {"lattice_angstrom": [[12.02, 0.0, 0.0], [0.0, 12.02, 0.0], [0.0, 0.0, 12.02]], "sites_fractional": [["Si", 0.5364, 0.2891, 0.6568], ["O", 0.5847, 0.1163, 0.8617], ["O", 0.5338, 0.3128, 0.1872], ["O", 0.5686, 0.17, 0.6155], ["O", 0.6012, 0.6666, 0.3345], ["O", 0.0022, 0.9792, 0.8912], ["Si", 0.0221, 0.821, 0.2122], ["Ca", 0.6597, 0.5621, 0.1186], ["O", 0.2496, 0.3001, 0.732], ["Si", 0.6339, 0.9335, 0.3166], ["O", 0.3497, 0.141, 0.8479], ["O", 0.9753, 0.5272, 0.3099], ["Si", 0.1487, 0.0199, 0.2708], ["Si", 0.7036, 0.1745, 0.8958], ["O", 0.2349, 0.1072, 0.201], ["O", 0.4969, 0.6972, 0.0872], ["O", 0.5419, 0.8059, 0.9113], ["Si", 0.4836, 0.7355, 0.3348], ["O", 0.7596, 0.4851, 0.7895], ["O", 0.5606, 0.8635, 0.5989], ["Si", 0.1412, 0.6596, 0.0561], ["Si", 0.965, 0.6174, 0.7488], ["O", 0.6857, 0.2201, 0.023], ["O", 0.4412, 0.7409, 0.4594], ["Si", 0.3899, 0.6315, 0.141], ["Si", 0.1534, 0.7555, 0.8236], ["O", 0.2487, 0.9611, 0.3503], ["O", 0.8927, 0.8156, 0.1713], ["O", 0.9209, 0.5711, 0.632], ["O", 0.4296, 0.5037, 0.1576], ["O", 0.7028, 0.8531, 0.4021], ["O", 0.611, 0.4263, 0.0151], ["O", 0.1028, 0.2733, 0.1373], ["O", 0.242, 0.3814, 0.529], ["Si", 0.2342, 0.95, 0.4907], ["Si", 0.3128, 0.3831, 0.6441], ["O", 0.8162, 0.666, 0.3515], ["O", 0.0224, 0.4326, 0.4999], ["O", 0.395, 0.7272, 0.6607], ["Si", 0.0665, 0.5262, 0.4079], ["Si", 0.2593, 0.3866, 0.3965], ["O", 0.8172, 0.4788, 0.4565], ["Si", 0.2102, 0.2423, 0.2095], ["O", 0.8593, 0.5349, 0.9837], ["O", 0.3221, 0.5102, 0.6932], ["O", 0.8589, 0.033, 0.5242], ["Si", 0.4723, 0.1944, 0.8725], ["Ca", 0.6615, 0.046, 0.5389], ["O", 0.1791, 0.0569, 0.54], ["O", 0.8412, 0.9676, 0.04], ["Ca", 0.4194, 0.0208, 0.2309], ["Si", 0.7857, 0.8851, 0.1267], ["Si", 0.9853, 0.4869, 0.9577], ["Si", 0.5754, 0.6915, 0.8509], ["O", 0.8583, 0.3605, 0.6397], ["Si", 0.5483, 0.823, 0.0461], ["O", 0.77, 0.8817, 0.6496], ["O", 0.3852, 0.3951, 0.3451], ["Si", 0.7482, 0.3708, 0.7215], ["Si", 0.05, 0.7767, 0.4688], ["Si", 0.9079, 0.0472, 0.9576], ["O", 0.1148, 0.7417, 0.9523], ["Si", 0.3626, 0.6274, 0.7454], ["O", 0.0872, 0.7137, 0.1651], ["O", 0.5798, 0.0422, 0.3656], ["O", 0.0618, 0.7083, 0.7361], ["O", 0.6396, 0.3772, 0.6445], ["O", 0.8085, 0.0922, 0.8794], ["O", 0.2634, 0.68, 0.8178], ["O", 0.5206, 0.8571, 0.2869], ["O", 0.9879, 0.9703, 0.6812], ["O", 0.0721, 0.6446, 0.471], ["O", 0.1998, 0.2777, 0.3403], ["O", 0.2745, 0.6419, 0.0748], ["O", 0.4729, 0.2443, 0.9972], ["O", 0.487, 0.9304, 0.0871], ["Si", 0.8404, 0.5311, 0.331], ["O", 0.3815, 0.6863, 0.2642], ["O", 0.4308, 0.3452, 0.5949], ["Si", 0.2289, 0.1958, 0.8176], ["Si", 0.0588, 0.2507, 0.0122], ["O", 0.7215, 0.9588, 0.2188], ["O", 0.3166, 0.3088, 0.1609], ["O", 0.0222, 0.8162, 0.3447], ["O", 0.0545, 0.085, 0.3317], ["O", 0.0106, 0.5162, 0.8275], ["O", 0.7386, 0.2716, 0.8089], ["O", 0.3571, 0.9217, 0.5444], ["O", 0.6971, 0.6959, 0.5389], ["O", 0.4929, 0.2954, 0.7865], ["O", 0.1622, 0.836, 0.5114], ["O", 0.6704, 0.6304, 0.9277], ["O", 0.0814, 0.5409, 0.0343], ["O", 0.1439, 0.1026, 0.7677], ["Si", 0.0779, 0.9853, 0.78], ["Si", 0.4346, 0.8162, 0.5695], ["O", 0.471, 0.6107, 0.8252], ["O", 0.1683, 0.885, 0.7904], ["O", 0.6419, 0.7189, 0.7392], ["O", 0.0979, 0.9298, 0.1808], ["Si", 0.5816, 0.3062, 0.0549], ["O", 0.9425, 0.8145, 0.5408], ["Si", 0.785, 0.5792, 0.8787], ["Si", 0.8907, 0.9266, 0.5966], ["Si", 0.708, 0.717, 0.4067], ["Ca", 0.0247, 0.1376, 0.4989], ["O", 0.1872, 0.4946, 0.3583], ["O", 0.7683, 0.4828, 0.2355], ["O", 0.1659, 0.2375, 0.9304], ["O", 0.6839, 0.8059, 0.0802], ["Si", 0.6724, 0.7897, 0.6323], ["O", 0.8607, 0.6727, 0.816], ["O", 0.985, 0.3551, 0.9724], ["Si", 0.4192, 0.3797, 0.2136], ["Si", 0.9022, 0.4597, 0.5584], ["O", 0.9753, 0.1463, 0.018]]}, "structure_after_r2scan": {"lattice_angstrom": [[11.498, -0.254, 0.002], [-0.254, 11.987, -0.055], [0.002, -0.055, 12.604]], "sites_fractional": [["Si", 0.5382, 0.2891, 0.6548], ["O", 0.5653, 0.1106, 0.8598], ["O", 0.5376, 0.2991, 0.1735], ["O", 0.5482, 0.1689, 0.6068], ["O", 0.5919, 0.6597, 0.3685], ["O", 0.9931, 0.9663, 0.8844], ["Si", 0.0329, 0.8113, 0.2121], ["Ca", 0.6888, 0.5597, 0.1268], ["O", 0.2436, 0.304, 0.7133], ["Si", 0.6483, 0.9207, 0.3228], ["O", 0.335, 0.1559, 0.8443], ["O", 0.9772, 0.5187, 0.3341], ["Si", 0.1508, 0.025, 0.2713], ["Si", 0.6969, 0.1522, 0.8941], ["O", 0.2375, 0.114, 0.2015], ["O", 0.5215, 0.6935, 0.1079], ["O", 0.5144, 0.7872, 0.9277], ["Si", 0.4772, 0.73, 0.3443], ["O", 0.7638, 0.4495, 0.8163], ["O", 0.5519, 0.87, 0.5931], ["Si", 0.158, 0.6653, 0.0543], ["Si", 0.953, 0.6197, 0.7575], ["O", 0.6859, 0.2084, 0.0124], ["O", 0.4127, 0.7569, 0.4523], ["Si", 0.405, 0.6245, 0.1478], ["Si", 0.153, 0.7638, 0.8298], ["O", 0.2547, 0.9772, 0.3511], ["O", 0.9014, 0.797, 0.1629], ["O", 0.9242, 0.569, 0.642], ["O", 0.4485, 0.4983, 0.1572], ["O", 0.7107, 0.8472, 0.4132], ["O", 0.6443, 0.4225, 0.026], ["O", 0.0962, 0.2607, 0.1152], ["O", 0.2532, 0.3526, 0.5092], ["Si", 0.2327, 0.9714, 0.4844], ["Si", 0.3088, 0.3852, 0.6256], ["O", 0.8172, 0.6527, 0.3923], ["O", 0.0389, 0.4384, 0.5171], ["O", 0.3698, 0.739, 0.6464], ["Si", 0.0763, 0.5312, 0.4246], ["Si", 0.2622, 0.3829, 0.3849], ["O", 0.8214, 0.4565, 0.477], ["Si", 0.2022, 0.2453, 0.1951], ["O", 0.8518, 0.5519, 0.9874], ["O", 0.2982, 0.5173, 0.661], ["O", 0.8695, 0.0474, 0.5284], ["Si", 0.4659, 0.2039, 0.8664], ["Ca", 0.6584, 0.053, 0.5356], ["O", 0.1783, 0.0799, 0.5278], ["O", 0.8729, 0.9764, 0.0634], ["Ca", 0.4337, 0.0152, 0.2347], ["Si", 0.8017, 0.881, 0.1263], ["Si", 0.9797, 0.499, 0.9602], ["Si", 0.5591, 0.6938, 0.8468], ["O", 0.8833, 0.3531, 0.6587], ["Si", 0.5538, 0.8169, 0.0497], ["O", 0.7663, 0.8987, 0.6443], ["O", 0.392, 0.3838, 0.3308], ["Si", 0.7656, 0.3464, 0.7341], ["Si", 0.0446, 0.7823, 0.4619], ["Si", 0.9036, 0.036, 0.9534], ["O", 0.1365, 0.7511, 0.9579], ["Si", 0.3443, 0.6315, 0.7212], ["O", 0.1096, 0.7141, 0.1636], ["O", 0.5965, 0.034, 0.3621], ["O", 0.0407, 0.7269, 0.7574], ["O", 0.6631, 0.3587, 0.6499], ["O", 0.7802, 0.0477, 0.894], ["O", 0.2495, 0.6748, 0.8037], ["O", 0.5282, 0.8453, 0.2903], ["O", 0.9924, 0.9577, 0.6806], ["O", 0.0758, 0.6532, 0.4795], ["O", 0.1809, 0.2922, 0.3164], ["O", 0.2943, 0.6383, 0.0719], ["O", 0.4736, 0.2627, 0.982], ["O", 0.4955, 0.9226, 0.0966], ["Si", 0.8368, 0.5204, 0.3606], ["O", 0.3821, 0.6699, 0.2671], ["O", 0.4436, 0.3682, 0.6022], ["Si", 0.2165, 0.2114, 0.8058], ["Si", 0.0502, 0.2626, 0.9938], ["O", 0.7387, 0.9359, 0.2268], ["O", 0.3125, 0.3163, 0.1486], ["O", 0.0224, 0.7996, 0.3376], ["O", 0.0483, 0.0839, 0.3258], ["O", 0.0063, 0.5267, 0.8361], ["O", 0.7558, 0.2341, 0.8034], ["O", 0.3555, 0.9428, 0.542], ["O", 0.6871, 0.7006, 0.5615], ["O", 0.5008, 0.2969, 0.7802], ["O", 0.1559, 0.8558, 0.5018], ["O", 0.644, 0.6147, 0.914], ["O", 0.0849, 0.5497, 0.0318], ["O", 0.129, 0.1093, 0.7684], ["Si", 0.0753, 0.9831, 0.7802], ["Si", 0.4183, 0.828, 0.5612], ["O", 0.4603, 0.6129, 0.7911], ["O", 0.177, 0.8933, 0.7965], ["O", 0.6311, 0.7593, 0.756], ["O", 0.1064, 0.9271, 0.1879], ["Si", 0.5916, 0.3028, 0.0482], ["O", 0.9321, 0.8243, 0.5258], ["Si", 0.7659, 0.5631, 0.8827], ["Si", 0.8942, 0.9356, 0.5909], ["Si", 0.7055, 0.7123, 0.4344], ["Ca", 0.0272, 0.1627, 0.4776], ["O", 0.2023, 0.5031, 0.3762], ["O", 0.7572, 0.4818, 0.2661], ["O", 0.1554, 0.2698, 0.9078], ["O", 0.6988, 0.8141, 0.0596], ["Si", 0.6625, 0.8036, 0.6413], ["O", 0.8325, 0.6573, 0.81], ["O", 0.9696, 0.3678, 0.9791], ["Si", 0.4271, 0.3732, 0.2045], ["Si", 0.9126, 0.4534, 0.5748], ["O", 0.9649, 0.156, 0.9755]]}, "run_times": ["r²SCAN and HSE06 on the channel's crystal in our DFT code (8 atoms): 26 s on 16 vCPUs (Intel Xeon).", "melt, quench and vibrations of the glass with PET-MAD, 6 runs (116 atoms): 1,632 to 4,626 s each on 4 vCPUs (AMD EPYC, Intel Xeon).", "r²SCAN relaxation of the glass in our DFT code, 6 runs (116 atoms): 121 to 606 s each on 16 vCPUs (AMD EPYC, Intel Xeon).", "levels of the glass in our DFT code, once with HSE06 and twice with dielectric-dependent PBE0, 6 runs (116 atoms): 192 to 542 s each on 16 vCPUs (AMD EPYC, Intel Xeon).", "melt and quench of the insulator on the channel with PET-MAD, 10 runs (229 atoms): 772 to 1,442 s each on 16 vCPUs (AMD EPYC, Intel Xeon).", "r²SCAN relaxation of the stack in our DFT code, 10 runs (229 atoms): 102 to 323 s each on 16 vCPUs (AMD EPYC, Intel Xeon)."]}